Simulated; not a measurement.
{"formula": "Tl4Ta2S11", "space_group": "P-1", "property": "the gap and the moments in a hybrid functional", "method": {"name": "a hybrid functional, starting from the crystal as relaxed in r²SCAN+rVV10", "program": "dft", "settings": {"hybrid": "PBE0"}, "run_in": "PBE0", "as_run": ["The DFT code calculated the crystal as relaxed in r²SCAN+rVV10, with no atom moved, in PBE0, which has 25% exact exchange at every range, with the rest of exchange and correlation from PBE."], "in_general": "Bands and any moments are made self-consistent in the hybrid from the ground state's magnetic order, with atoms held and without spin–orbit coupling. The less a crystal screens, the more exact exchange it needs. In our tests against 125 nonmagnetic solids' measured gaps, HSE06 was mostly nearer where PBE0 gave under 5 eV, which averaged 0.5 too wide. PBE0 was nearer above. Beyond 6.5 eV both fell short. The DFT code gives the levels and the moments, and our own scripts find the band edges among them.", "caveats": ["Spin–orbit coupling, which is left out, may narrow this gap. In our tests on 202 insulators with thallium, pooled over methods from PBE and r²SCAN to hybrids and G₀W₀, it took 0.15 eV off the gap in the median, and up to 1.0."]}, "notes": ["The DFT code calculated the crystal as relaxed in r²SCAN+rVV10, with no atom moved, in PBE0, which has 25% exact exchange at every range, with the rest of exchange and correlation from PBE."], "values": {"band_gap_by_PBE0_in_eV": 2.82}, "structure": {"cell": {"a": 7.716, "b": 8.872, "c": 13.251, "alpha": 73.02, "beta": 88.76, "gamma": 85.9}, "sites": [["Tl", "2i", 0.0035, 0.278, 0.3834], ["Tl", "2i", 0.2494, 0.5902, 0.9169], ["Tl", "2i", 0.2819, 0.0278, 0.9316], ["Tl", "2i", 0.4347, 0.2391, 0.522], ["Ta", "2i", 0.1644, 0.8887, 0.3105], ["Ta", "2i", 0.3824, 0.631, 0.198], ["S", "2i", 0.0295, 0.3208, 0.616], ["S", "2i", 0.0966, 0.9337, 0.7484], ["S", "2i", 0.1028, 0.5589, 0.1532], ["S", "2i", 0.1081, 0.8003, 0.1318], ["S", "2i", 0.1322, 0.1381, 0.1693], ["S", "2i", 0.2296, 0.9593, 0.4571], ["S", "2i", 0.2307, 0.5989, 0.3903], ["S", "2i", 0.3826, 0.5156, 0.685], ["S", "2i", 0.4583, 0.3467, 0.257], ["S", "2i", 0.4666, 0.8675, 0.2465], ["S", "2i", 0.4813, 0.2994, 0.9636]], "relaxed_in": "r²SCAN+rVV10", "starting_structure": "a measured one from the Crystallography Open Database"}, "notes_on_the_results": {"notes": ["Band gap (PBE0): 2.82 eV, indirect, from Γ to the zone-boundary point k = (0, 0, 0.5). At their nearest, the two edges' k-points lie 0.25 Å⁻¹ apart. The least direct gap is 2.87 eV, at a point near k = (0.15, −0.17, 0.03). Spin–orbit coupling, which is left out, may narrow this gap. In our tests on 202 insulators with thallium, pooled over methods from PBE and r²SCAN to hybrids and G₀W₀, it took 0.15 eV off the gap in the median, and up to 1.0. r²SCAN+rVV10's own gap is 1.59 eV, from a point near k = (−0.16, 0.21, 0.04) to the zone-boundary point k = (0, 0, 0.5), and its least direct gap is 1.64 eV. Here k is in the reciprocal axes of the conventional cell."]}, "run_times": {"this_calculation": ["PBE0 single point with band energies (34 atoms, 8 k-points, bands at 8 k-points): 59 s on 32 vCPUs (AMD EPYC)."]}}